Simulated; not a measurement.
{"formula": "MgAgZn", "space_group": "Imma", "property": "relaxed structure and formation energy", "method": {"name": "r²SCAN", "program": "dft", "known_error": "On alloys and other crystals with few anions or none in our tests, it missed measured formation enthalpies by 0.05 eV per atom and volumes by 1.5% on average. Its competing phases and elements may have used any of our builds. Put on one zero, their energies agreed within 0.13 meV per atom in nine of ten, but about one magnetic run in fifty ended in another state."}, "notes": ["A learned potential took the relaxation's first steps, and DFT finished it. No distortion of lower symmetry was looked for, except any that an order of spins or orbitals brings, so the crystal may be unstable against one.", "The hull is built from a list of measured and predicted phases of these elements, in the same method. Most of those were relaxed by a learned potential and then loosely by DFT, which in a few left the potential's cell as it was.", "In our tests the cohesive energies of 22 transition metals missed by 0.4 eV per atom on average, and a compound carries its elements' errors in proportion.", "The states at the Fermi level are averaged over about 0.1 eV.", "The formation energy is relative to hcp Mg, fcc Ag and hcp Zn."], "caution": "Some of these results are doubtful; see the notes after them.", "structure": {"cell": {"a": 5.142, "b": 5.462, "c": 7.43}, "sites": [["Mg", "4e", 0, 0.25, 0.6227], ["Ag", "4a", 0, 0, 0], ["Zn", "4c", 0.25, 0.25, 0.25]], "relaxed_in": "r²SCAN", "before_relaxation": {"source": "a calculated one from the Alexandria database", "space_group": "Imma", "cell": {"a": 5.247, "b": 5.549, "c": 7.403}, "sites": [["Mg", "4e", 0, 0.25, 0.6225], ["Ag", "4a", 0, 0, 0], ["Zn", "4c", 0.25, 0.25, 0.25]]}}, "values": {"formation_energy_eV_per_atom": -0.17, "energy_above_hull_meV_per_atom": 0, "cohesive_energy_eV_per_atom": 2.19, "band_gap_eV": 0.0, "states_at_fermi_level_per_eV_per_atom": 0.25, "unenhanced_sommerfeld_coefficient_mJ_per_K2_per_mol_of_atoms": 0.6, "density_g_per_cm3": 6.29, "volume_Å3_per_atom": 17.39, "magnetic_order": "none", "dimensions_of_bonding": 3, "is_polar": false, "nearest_neighbours_Å": {"Zn–Zn": 2.57, "Ag–Zn": 2.64, "Mg–Ag": 3.05}, "neighbours": {"Mg": "6 Ag (4 at 3.05 and 2 at 3.12 Å), 6 Zn (2 at 3.05 and 4 at 3.16 Å) and 4 Mg (2 at 3.19 and 2 at 3.28 Å)", "Ag": "4 Zn at 2.64 Å, 2 Ag at 2.73 Å and 6 Mg (4 at 3.05 and 2 at 3.12 Å) [icosahedron]", "Zn": "2 Zn at 2.57 Å, 4 Ag at 2.64 Å and 6 Mg (2 at 3.05 and 4 at 3.16 Å) [icosahedron]"}, "lowest_mixture_of_other_formulas": [{"formula": "Mg2AgZn3", "space_group": "R-3m", "share_of_atoms": 0.667, "formation_energy_eV_per_atom": -0.176, "structure_is_from": "Alexandria"}, {"formula": "MgAg3", "space_group": "Cmcm", "share_of_atoms": 0.222, "formation_energy_eV_per_atom": -0.13, "structure_is_by_analogy": true}, {"formula": "MgAg", "space_group": "Pm-3m", "share_of_atoms": 0.111, "formation_energy_eV_per_atom": -0.211, "structure_is_from": "the Materials Project"}], "energy_above_that_mixture_meV_per_atom": 0}, "notes_on_the_results": {"notes": ["Learned potentials relaxed some other structures of this formula and put them higher, and DFT didn't calculate them, so one may still be lower. The nearest is in space group Immm, and is estimated to lie about 50 meV per atom higher.", "The relaxed crystal is itself among the listed phases, one built by analogy with a form of MgCuZn.", "No lower state came from starting with parallel spins."]}, "run_times": {"relaxation_and_ground_state": ["The learned potential PET-MAD, first guess at the structure, which DFT may not use (6 atoms): 13 s on 4 vCPUs (Intel Xeon).", "r²SCAN single point, 5 runs (6 atoms): from 7 s (7×7×7 k-mesh, light settings) to 15 s (10×10×10 k-mesh) on 4 vCPUs (AMD EPYC), summing to 55 s.", "r²SCAN relaxation (6 atoms, 384 k-points, 5 steps): 16 s on 4 vCPUs (AMD EPYC).", "r²SCAN relaxation (6 atoms, 10×10×10 k-mesh, 5 steps): 13 s on 16 vCPUs (AMD EPYC).", "r²SCAN single point with band energies (6 atoms, 432 k-points, bands at 322 k-points): 8 s on 16 vCPUs (AMD EPYC).", "Together these used 11 vCPU-minutes."]}}